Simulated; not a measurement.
{"formula": "Na5Al3F14", "space_group": "P4/mnc", "property": "relaxed structure and ground state", "method": {"name": "r²SCAN", "program": "ABINIT 10.8.3", "in_general": "The crystal is relaxed with density functional theory in ABINIT, a plane-wave PAW code, using r²SCAN, a meta-GGA functional, with spin. DFT starts from a learned potential's guess (PET-MAD or PET-OMat) where that lies near the starting structure, and from the starting structure too where the guess goes far. A few collinear magnetic orders are tried wherever a moment survives, and the relaxation keeps the starting symmetry unless such an order lowers it. All this is at 0 K, for perfectly ordered crystals, without zero-point energy, spin–orbit coupling, a Hubbard U or long-range dispersion forces. ABINIT's PAW files are the JTH set, which was made with PBE.", "caveats": ["With this program's PAW files, the formation energies of some oxides, nitrides and fluorides lay 0.04 to 0.07 eV per atom from another program's in tests."]}, "structure": {"cell": {"a": 6.968, "c": 10.401}, "sites": [["Na", "2a", 0, 0, 0], ["Na", "8g", 0.2203, 0.7203, 0.25], ["Al", "2b", 0, 0, 0.5], ["Al", "4c", 0, 0.5, 0], ["F", "4e", 0, 0, 0.3273], ["F", "8h", 0.2521, 0.5723, 0], ["F", "16i", 0.0407, 0.3197, 0.1206]], "relaxed_in": "r²SCAN", "starting_structure": "a measured one from the Crystallography Open Database", "before_relaxation": {"space_group": "P4/mnc", "cell": {"a": 7.014, "c": 10.402}, "sites": [["Na", "2a", 0, 0, 0], ["Na", "8g", 0.2232, 0.7232, 0.25], ["Al", "2b", 0, 0, 0.5], ["Al", "4c", 0, 0.5, 0], ["F", "4e", 0, 0, 0.3289], ["F", "8h", 0.2523, 0.5642, 0], ["F", "16i", 0.0364, 0.3206, 0.1198]]}}, "values": {"volume_Å3_per_atom": 11.48, "density_g_per_cm3": 3.04, "formation_energy_eV_per_atom": -3.507, "band_gap_eV": 7.75, "least_direct_gap_eV": 7.78, "magnetic_order": "none"}, "measured": ["Measured at an unlisted temperature: a = 7.014 Å and c = 10.402 Å (Jacoboni et al., Journal of Solid State Chemistry, 1981; COD 9012139). The relaxed volume is 1.3% smaller. In the measured cell, the relaxed fractional coordinates put every atom within 0.06 Å of its measured place."], "notes_on_the_results": {"notes": ["Relaxed Na₅Al₃F₁₄: space group P4/mnc, 44 atoms in the primitive cell, 11.48 Å³ per atom, 3.04 g/cm³", "Neighbours: Na1 has 8 F at 2.57 Å [distorted NaF₈ cube]. Na2 has 8 F (4 at 2.25 to 2.28 and 4 at 2.61 to 2.81 Å) [2 more F at 3.34 Å]. Al1 and Al2 have 6 F at 1.80 to 1.83 Å [AlF₆ octahedron]. F1 has 1 Al at 1.80 Å and 4 Na at 2.61 Å. F2 has 2 Al at 1.80 and 1.83 Å (148° apart) and 2 Na at 2.81 Å. F3 has 1 Al at 1.80 Å and 3 Na (1 at 2.25, 1 at 2.28 and 1 at 2.57 Å). The shortest Na–Al distance is 3.39 Å, Al–Al 3.48 Å and Na–Na 3.51 Å.", "Formation energy: −3.507 eV per atom, from bcc Na (space group Im-3m), fcc Al (space group Fm-3m) and F₂ molecules.", "Magnetism: no moments survive from a start with parallel spins.", "Band gap (r²SCAN): 7.75 eV, indirect, from M to Γ. The least direct gap is 7.78 eV, at Γ."]}, "run_times": {"this_calculation": ["The learned potential PET-MAD, first guess at the structure, which DFT may not use (44 atoms): 10 s on 4 vCPUs (Intel Xeon).", "ABINIT, r²SCAN single point, 2 runs (44 atoms): 10 min (18 k-points, spin-polarised, light settings) and 11 min (36 k-points) on 16 vCPUs (Intel Xeon).", "The learned potential PET-OMat, finite-difference Hessian to precondition DFT's relaxation (44 atoms): 11 s on 4 vCPUs (Intel Xeon).", "ABINIT, r²SCAN relaxation (44 atoms, 18 k-points, 3 steps): 21 min on 16 vCPUs (AMD EPYC).", "ABINIT, r²SCAN single point with band energies (44 atoms, 36 k-points, bands at 50 k-points): 20 min on 16 vCPUs (Intel Xeon).", "Together these used 17 vCPU-hours."]}}